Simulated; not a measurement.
{"film": "amorphous In–Ga–Zn oxide (In:Ga:Zn = 1:2:1)", "defect": "one added H", "method": "Plane-wave PAW DFT in VASP 6.6.1, with the potentials In_d, Ga_d_GW, Zn, O and H, at 450 eV, in a periodic amorphous cell of about 72 metal atoms, made self-consistent at the one k-point (¼, ¼, ¼). Each run begins with a rough one in PBEsol, which in a charged cell gives a BRMIX warning, as it starts from neutral atoms. Every run is a single point at a structure that r²SCAN relaxed in our DFT code, in a cell that a learned potential had quenched. A defect's structure is a minimum from a search about one site. It needn't be the lowest there, nor its charge the stable one. The cell has one defect for about 100 O, and a uniform background cancels any charge. Its O are matched to the perfect film's by the least movement, which also names any vacant site, and a distance from the defect is from the nearest of that site and its H. r²SCAN and LAK are meta-GGAs, and HSE06 is a screened hybrid. A shift is a core electron's binding energy, as XPS sees it, less its element's mean in the perfect cell. An initial-state shift has no hole, and is that of the depth of r²SCAN's 1s level, for the metals too. A shift with the hole comes from the cost in total energy of taking an electron from one atom's O 1s, In 3d, Ga 2p or Zn 2p shell and out of the cell, while the valence electrons relax, without spin, and the atoms and the other core electrons are held. That cost less the 1s level's depth is set against its mean over eight O, or two atoms of that metal, drawn at random from the perfect cell, and the difference is added to the initial-state shift. A defect's cell is aligned with the perfect one on the levels of the half of the atoms that lie furthest from the defect. The atoms described are any hydroxyl's O, the nearest metal to any H on metal and, where electrons are trapped, the nearby metal or pair of metals whose spheres gain most s electrons in r²SCAN. Beside an H, those must also match the metals that hold the electrons in our DFT code. If that leaves no O or no metal, the most changed one is added, which is that within 4 Å whose 1s level the defect moves most, up or down. In, Ga and Zn count as bonded to O within 2.65, 2.35 and 2.5 Å, and to H within 2.45, 2.2 and 2.25, and H to O within 1.3.", "film's_making": "The film is modelled by 8 cubic, periodic and stoichiometric cells of 171 atoms, with no surface and no hydrogen of their own. A learned potential cooled each from a melt, at 10 K/ps from 1,900 to 700 K, at no pressure. r²SCAN relaxed the cells to zero pressure, though a cube keeps a shear stress of about 1 GPa, and aged them: it put a vacancy (neutral, and +2) or a proton at each O, or a hydride beside each metal atom, relaxed, undid that and relaxed again, and kept any form that was over 0.04 eV lower with no O–O or metal–metal bond. A wider search can still find lower ones. A sputtered or ALD film isn't made so, and its structure may differ.", "known_errors": "An initial-state shift can have the wrong sign beside a defect: in our first 450 or so defects, r²SCAN's hole added 0.4 to 1.0 eV at a hydroxyl, and took 0.3 to 1.0 eV from a metal with trapped electrons, 0.2 ± 0.1 from a hydride's metal and 0.1 ± 0.2 from an O beside a vacancy. Beside a charged defect that was alone, with no free carriers, the shifts would be roughly 0.2 eV higher for each positive charge and lower for each negative one, which can be 100% of them, and that isn't added. The few drawn atoms leave the zero of the shifts with a hole unsure by about 0.04 eV, or 8% of a shift of 0.5 eV. In five defects' cells, a cutoff of 600 eV or four k-points moved r²SCAN's shifts by at most 0.01 eV, or 2% of their mean size. Between gases, such shifts were within about 5% of those of PySCF with all electrons, though each metal had only two or three gases. No larger cell was tried, and no second code has repeated a film.", "lab_check": "Against hydroxyls' measured O 1s shifts in eight crystalline hydroxides and oxyhydroxides, r²SCAN's were 14% (0.16 eV) off on average, mostly too small, which passes our bar of 25%. LAK's and HSE06's were 12% off. In amorphous InGaZnO₄, ZnGa₂O₄ and ZnAl₂O₄, seven separations of O 1s from a metal's line, less the same in that metal's own oxide, were 92% (0.23 eV) off in r²SCAN, which misses that bar, though the sources themselves scatter by 0.1 to 0.3 eV. The shifts of metal–metal bonds in GaSe and InSe had the right sign and were 33% too small, but are too few for a test. No shift at a vacancy or a hydride was checked.", "series": "XPS shifts: added H atoms in amorphous In–Ga–Zn oxide (In:Ga:Zn = 1:2:1)", "cell": {"name": "cell 3, site 125", "atoms_with_no_defect": "In18 Ga36 Zn18 O99", "side_Å": 12.83, "film's_density_g/cm³": 5.66}, "charge": "+1", "hydrogen_is": "a hydroxyl", "atoms_within_4_Å_of_the_defect_or_described_below,_by_their_numbers_in_this_cell,_xyz_in_Å": "H 171: 0.00 0.00 0.00; O 74: 0.62 -0.26 -0.69; Zn 57: 0.14 0.60 -2.34; Zn 70: 1.96 -1.55 0.02; O 149: -2.14 0.22 1.47; O 78: 0.64 -1.72 1.96; Zn 64: -0.64 -0.42 2.59; O 125: 0.32 2.78 0.50; O 140: -1.39 1.94 -1.85; O 79: 2.27 1.35 1.58; Ga 31: 2.05 2.29 0.03; Ga 28: -2.96 -1.00 0.32; Ga 40: -1.20 3.14 -0.38; O 154: -2.29 -2.37 -0.78; O 96: -1.46 -0.57 -3.05; O 133: 2.50 1.78 -1.66; Zn 55: 0.82 2.55 2.43; Ga 32: -1.52 -2.29 -2.44; O 144: -0.14 1.22 3.54; O 120: 3.26 -1.36 -1.46; O 158: 0.14 -3.16 -2.26", "atoms": [{"line": "O 1s of atom 74", "is": "a hydroxyl's O", "neighbours_(and_how_many_O_each_metal_has)": "Zn at 1.92 Å (4 O), Zn at 1.99 Å (5 O); H at 0.964 Å", "from_the_defect_Å": 0.96, "in_the_perfect_film": "Ga at 1.85 Å (4 O), Zn at 1.90 Å (4 O), Zn at 1.97 Å (5 O)", "moved_from_there_Å": 0.21, "initial-state_shift_in_r²SCAN_eV": 0.48, "of_which_the_change_from_the_perfect_film_eV": 0.73, "shift_with_the_hole_eV": {"r²SCAN": 1.32, "LAK": 1.46, "HSE06": 1.3}}, {"line": "Ga 2p of atom 31", "is": "the most changed metal within 4 Å", "neighbours": "O at 1.82, 1.82, 1.85 and 1.90 Å; nearest metal Zn at 2.70 Å", "from_the_defect_Å": 3.07, "in_the_perfect_film": "O at 1.82, 1.83, 1.85 and 1.85 Å; nearest metal Zn at 2.80 Å", "moved_from_there_Å": 0.97, "initial-state_shift_in_r²SCAN_eV": -0.15, "of_which_the_change_from_the_perfect_film_eV": 0.25, "shift_with_the_hole_eV": {"r²SCAN": -0.12, "LAK": -0.12, "HSE06": -0.15}}], "other_atoms_within_4_Å": {"columns": "the atom (and its neighbours), its distance from the defect in Å, its initial-state shift in r²SCAN, and the change in that from the perfect film, in eV", "rows": ["Zn 57 (4 O) 2.42 0.54 0.10", "Zn 70 (5 O) 2.50 -0.11 0.01", "O 149 (Ga2Zn) 2.61 0.34 0.16", "O 78 (Zn4) 2.68 0.19 0.08", "Zn 64 (4 O) 2.70 0.04 0.11", "O 125 (Ga2Zn) 2.84 0.10 0.08", "O 140 (InGa2Zn) 3.02 0.66 0.04", "O 79 (Ga2Zn) 3.07 -0.38 0.08", "Ga 28 (4 O) 3.14 0.28 0.09", "Ga 40 (4 O) 3.38 0.23 0.06", "O 154 (Ga3) 3.39 0.23 0.05", "O 96 (In2GaZn) 3.42 0.26 -0.04", "O 133 (InGa2) 3.49 0.28 0.31", "Zn 55 (5 O) 3.61 -0.13 0.23", "Ga 32 (4 O) 3.68 0.12 0.02", "O 144 (InGaZn2) 3.75 0.24 0.15", "O 120 (InGaZn) 3.82 -0.51 0.04", "O 158 (Ga3) 3.89 0.82 0.14"]}, "initial-state_shifts_in_r²SCAN_of_the_cell's_98_O_other_than_a_hydroxyl's": {"mean_change_from_the_perfect_film_of_the_11_within_4_Å_eV": 0.1, "greatest_eV": {"here": 0.89, "at_the_same_sites_in_the_perfect_film": 0.86}, "number_over_+0.8_eV": {"here": 2, "at_the_same_sites_in_the_perfect_film": 1}}, "rough_addition_to_the_shifts_beside_the_defect_if_it_were_alone,_with_no_background_or_free_carriers,_as_a_point_charge_in_the_film's_calculated_static_permittivity_eV": 0.21, "mean_seconds_for_one_hole_on_16_vCPUs,_with_the_last_two_starting_from_r²SCAN's_orbitals": {"the start in PBEsol": 264, "r²SCAN": 432, "LAK": 432, "HSE06": 2679}, "run_times": ["r²SCAN ground state, with core levels and field gradients, in VASP, 2 runs (171 to 172 atoms): 770 to 829 s each on 16 vCPUs (Intel Xeon).", "single points with a core hole in r²SCAN, then LAK, then HSE06, in VASP, 2 runs (172 atoms): 3,518 to 4,099 s each on 16 vCPUs (AMD EPYC, Intel Xeon).", "LAK ground state, with core levels and field gradients, in VASP (172 atoms): 1,041 s on 16 vCPUs (AMD EPYC).", "HSE06 ground state, with core levels and field gradients, in VASP (172 atoms): 3,239 s on 16 vCPUs (AMD EPYC)."]}